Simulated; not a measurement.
{"formula": "Fe4Pd15Cu", "space_group": "P4/mmm", "property": "plasma frequency and Fermi velocity", "method": {"name": "r²SCAN", "program": "The DFT code and BoltzTraP2 26.3.1", "known_error": "In our tests on 28 metals, its plasma frequencies missed the measured ones by 13% in the median and were mostly too high, most of all in the magnets Fe and FeSn, at 1.7 and 2.6 times the measured."}, "notes": ["BoltzTraP2 interpolated the bands from 8820 irreducible k-points. The sums over the Fermi surface are at 300 K, without spin–orbit coupling. The plasma frequency is Drude's, unscreened. All electrons are taken to have one mean free path λ, which isn't calculated. Correlations that make electrons heavier are left out.", "These are the figures of the magnetic order that is given, and can change much with that order.", "The remaining notes are on the crystal's structure and ground state.", "r²SCAN puts the magnetic metals Cr, Fe and Co too low in energy beside many of their compounds, so one that has been made can seem unstable, most of all where that element is among its competing phases.", "r²SCAN can give a metal moments that are too large, or that the real one lacks, and can choose the wrong order."], "structure": {"cell": {"a": 3.858, "c": 19.266}, "sites": [["Fe", "2g", 0, 0, 0.1969], ["Fe", "2g", 0, 0, 0.3996], ["Pd", "1c", 0.5, 0.5, 0], ["Pd", "2e", 0, 0.5, 0.5], ["Pd", "2h", 0.5, 0.5, 0.2003], ["Pd", "2h", 0.5, 0.5, 0.3999], ["Pd", "4i", 0, 0.5, 0.1008], ["Pd", "4i", 0, 0.5, 0.2999], ["Cu", "1a", 0, 0, 0]], "relaxed_in": "r²SCAN", "starting_structure": "a calculated one from the Alexandria database"}, "values": {"plasma_frequency_eV": 5.31, "rms_fermi_velocity_1e5_m_per_s": 4.96, "resistivity_times_mean_free_path_1e-16_ohm_m2": 11.8, "lowest_plasma_frequency_eV": 5.18, "highest_plasma_frequency_eV": 5.37, "resistivity_times_mean_free_path_along_best_axis_1e-16_ohm_m2": 10.8, "resistivity_times_mean_free_path_along_worst_axis_1e-16_ohm_m2": 14.5, "spin_polarisation_of_current_percent": 62}, "ground_state": {"method": "r²SCAN", "program": "dft", "energy_above_hull_meV_per_atom": 18, "magnetic_order": "ferromagnetic"}, "notes_on_the_results": {"notes": ["The plasma frequency is 5.37 eV in the ab plane and 5.18 along c, with a root mean square of 5.31.", "The resistivity times λ is 10.8 × 10⁻¹⁶ Ω m² in the ab plane and 14.5 along c, with a harmonic mean of 11.8.", "The mean plasma frequency is 4.77 eV for the majority spin and 2.32 eV for the minority spin, which add in squares. In these sums the two spins have 0.14 and 0.49 states per eV and atom, with root-mean-square velocities of 9.58 and 2.45 × 10⁵ m/s. With one relaxation time, the current's spin polarisation is 62%, in favour of the majority spin."]}, "run_times": {"this_property": ["r²SCAN single point with band energies, 88 runs (20 atoms, 784 k-points, spin-polarised): from 62 s to 6.7 min (both of those: bands at 196 k-points) on 16 vCPUs, summing to 3.7 h.", "BoltzTraP2, band interpolation and Boltzmann transport, 5 runs (20 atoms): from 18 s (35 bands, 44 irreducible k-points) to 44 s (35 bands, 1,224 irreducible k-points) on 4 vCPUs (AMD EPYC), summing to 2.6 min.", "BoltzTraP2, band interpolation and Boltzmann transport, 2 runs (20 atoms, 35 bands): 1.9 min (3,250 irreducible k-points) and 6.8 min (8,820 irreducible k-points) on 32 vCPUs.", "Together these used 64 vCPU-hours."]}}